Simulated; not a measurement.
{"formula": "Bi3FeMo2O12", "space_group": "C2/c", "property": "permittivity and refractive index", "units": {}, "notes": ["The starting structure is a calculated one from the Materials Project, with 36 atoms in the primitive cell.", "The ground states with a U are in r²SCAN+U (U = 2.5 eV on Fe and 2.7 eV on Mo) and PBE+U (U = 3.5 eV on Fe and 4.38 eV on Mo).", "Each ground state has the lowest of a few collinear magnetic orders, which needn't be the real crystal's.", "A method without structure_from relaxed the crystal itself. Its time sums all of its runs on this crystal, with any search of magnetic orders. A method with structure_from starts from that ground state, whose runs its time leaves out, and so does one with relaxed_again_from, which then relaxes the crystal by its own method. Runs on elements and free atoms, which many crystals share, are mostly left out too. Machines differ, so like runs' times can differ severalfold. K-points are counted before symmetry."], "caution": "Some of these results are doubtful; see the notes after them.", "calculated": {"the local density approximation": [{"method": "LDA", "program": "dft", "structure_from": "LDA", "calculation": "the dielectric response", "magnetic_order_of_its_ground_state": "antiferromagnetic", "qualified_as": {"refractive index": "of the electrons alone, at long wavelengths", "birefringence": "of the electrons alone, at long wavelengths; in size"}, "caution": "Some of these results are doubtful; see the notes after them.", "values": {"static permittivity": 25.4, "electronic permittivity": 6.98, "refractive index": 2.64, "birefringence": 0.197}, "details": {"static permittivity": "a mean over directions, with 26.1 along a, 25.1 across it in the plane of a and b, and 24.9 normal to that of the calculated C2/c cell", "electronic permittivity": "a mean over directions, with 7.18 along a, 6.36 across it in the plane of a and b, and 7.4 normal to that of the calculated C2/c cell", "refractive index": "a mean over directions, with 2.68 along a, 2.52 across it in the plane of a and b, and 2.72 normal to that of the calculated C2/c cell"}, "vCPU_hours": 452, "longest_run": "LDA DFPT Γ-point phonons, permittivity and Born charges with their ground state (72 atoms, 24 k-points, 192-point k-mesh for the field's response in a reduced basis, spin-polarised): 14 h on 32 vCPUs (AMD EPYC)", "notes_on_the_results": {"notes": ["In LDA, whose gaps are usually too narrow, the least direct gap is only 1.07 eV, and spin–orbit coupling is left out, so the index and the figures that follow from it may be far off."]}}], "GGAs": [{"method": "BLYP", "program": "The DFT code and perhaps", "structure_from": "BLYP", "calculation": "the dielectric response", "magnetic_order_of_its_ground_state": "antiferromagnetic", "qualified_as": {"refractive index": "of the electrons alone, at long wavelengths", "birefringence": "of the electrons alone, at long wavelengths; in size"}, "caution": "Some of these results are doubtful; see the notes after them.", "values": {"electronic permittivity": 5.87, "refractive index": 2.42, "birefringence": 0.195}, "details": {"electronic permittivity": "a mean over directions, with 6.03 along a, 5.33 across it in the plane of a and b, and 6.25 normal to that of the calculated C2/c cell", "refractive index": "a mean over directions, with 2.46 along a, 2.31 across it in the plane of a and b, and 2.5 normal to that of the calculated C2/c cell"}, "vCPU_hours": 654, "longest_run": "BLYP DFPT Γ-point phonons, permittivity and Born charges with their ground state, unfinished (72 atoms, 3×3×3 k-mesh, spin-polarised): 20 h on 32 vCPUs (Intel Xeon)", "notes_on_the_results": {"notes": ["In BLYP, whose gaps are usually too narrow, the least direct gap is only 1.32 eV, and spin–orbit coupling is left out, so the index and the figures that follow from it may be far off."]}}, {"method": "PBE", "program": "dft", "structure_from": "PBE", "calculation": "the dielectric response", "magnetic_order_of_its_ground_state": "antiferromagnetic", "qualified_as": {"refractive index": "of the electrons alone, at long wavelengths", "birefringence": "of the electrons alone, at long wavelengths; in size"}, "caution": "Some of these results are doubtful; see the notes after them.", "values": {"static permittivity": 31.9, "electronic permittivity": 6.1, "refractive index": 2.47, "birefringence": 0.184}, "details": {"static permittivity": "a mean over directions, with 30.6 along a, 32.3 across it in the plane of a and b, and 32.9 normal to that of the calculated C2/c cell", "electronic permittivity": "a mean over directions, with 6.26 along a, 5.58 across it in the plane of a and b, and 6.47 normal to that of the calculated C2/c cell", "refractive index": "a mean over directions, with 2.5 along a, 2.36 across it in the plane of a and b, and 2.54 normal to that of the calculated C2/c cell"}, "vCPU_hours": 309, "longest_run": "PBE DFPT Γ-point phonons, permittivity and Born charges with their ground state (72 atoms, 3×3×3 k-mesh, 4×4×4 k-mesh for the field's response in a reduced basis, spin-polarised): 9.7 h on 32 vCPUs (AMD EPYC)", "notes_on_the_results": {"notes": ["In PBE, whose gaps are usually too narrow, the least direct gap is only 1.39 eV, and spin–orbit coupling is left out, so the index and the figures that follow from it may be far off."]}}, {"method": "PBEsol", "program": "dft", "structure_from": "PBEsol", "calculation": "the dielectric response", "magnetic_order_of_its_ground_state": "antiferromagnetic", "qualified_as": {"refractive index": "of the electrons alone, at long wavelengths", "birefringence": "of the electrons alone, at long wavelengths; in size"}, "caution": "Some of these results are doubtful; see the notes after them.", "values": {"static permittivity": 27.3, "electronic permittivity": 6.57, "refractive index": 2.56, "birefringence": 0.182}, "details": {"static permittivity": "a mean over directions, with 27.5 along a, 27.3 across it in the plane of a and b, and 27.2 normal to that of the calculated C2/c cell", "electronic permittivity": "a mean over directions, with 6.75 along a, 6.03 across it in the plane of a and b, and 6.95 normal to that of the calculated C2/c cell", "refractive index": "a mean over directions, with 2.6 along a, 2.46 across it in the plane of a and b, and 2.64 normal to that of the calculated C2/c cell"}, "vCPU_hours": 478, "longest_run": "PBEsol DFPT Γ-point phonons, permittivity and Born charges with their ground state (72 atoms, 3×3×3 k-mesh, 4×4×4 k-mesh for the field's response in a reduced basis, spin-polarised): 15 h on 32 vCPUs (AMD EPYC)", "notes_on_the_results": {"notes": ["In PBEsol, whose gaps are usually too narrow, the least direct gap is only 1.31 eV, and spin–orbit coupling is left out, so the index and the figures that follow from it may be far off."]}}, {"method": "revPBE", "program": "dft", "structure_from": "revPBE", "calculation": "the dielectric response", "magnetic_order_of_its_ground_state": "antiferromagnetic", "qualified_as": {"refractive index": "of the electrons alone, at long wavelengths", "birefringence": "of the electrons alone, at long wavelengths; in size"}, "caution": "Some of these results are doubtful; see the notes after them.", "values": {"electronic permittivity": 5.78, "refractive index": 2.4, "birefringence": 0.194}, "details": {"electronic permittivity": "a mean over directions, with 5.96 along a, 5.23 across it in the plane of a and b, and 6.14 normal to that of the calculated C2/c cell", "refractive index": "a mean over directions, with 2.44 along a, 2.29 across it in the plane of a and b, and 2.48 normal to that of the calculated C2/c cell"}, "vCPU_hours": 570, "longest_run": "revPBE DFPT Γ-point phonons, permittivity and Born charges with their ground state (72 atoms, 3×3×3 k-mesh, spin-polarised): 18 h on 32 vCPUs (AMD EPYC)", "notes_on_the_results": {"notes": ["In revPBE, whose gaps are usually too narrow, the least direct gap is only 1.47 eV, and spin–orbit coupling is left out, so the index and the figures that follow from it may be far off.", "The static permittivity is too unsure to count as a result. A polar vibration, at 50 cm⁻¹, is too near zero to tell whether the crystal would distort, since for such a vibration a real frequency under 60 cm⁻¹ can't be told from an imaginary one."]}}, {"method": "RPBE", "program": "dft", "structure_from": "RPBE", "calculation": "the dielectric response", "magnetic_order_of_its_ground_state": "antiferromagnetic", "qualified_as": {"refractive index": "of the electrons alone, at long wavelengths", "birefringence": "of the electrons alone, at long wavelengths; in size"}, "caution": "Some of these results are doubtful; see the notes after them.", "values": {"static permittivity": 43.7, "electronic permittivity": 5.67, "refractive index": 2.38, "birefringence": 0.198}, "details": {"static permittivity": "a mean over directions, with 37.9 along a, 44.6 across it in the plane of a and b, and 48.6 normal to that of the calculated C2/c cell", "electronic permittivity": "a mean over directions, with 5.88 along a, 5.12 across it in the plane of a and b, and 6.02 normal to that of the calculated C2/c cell", "refractive index": "a mean over directions, with 2.42 along a, 2.26 across it in the plane of a and b, and 2.45 normal to that of the calculated C2/c cell"}, "vCPU_hours": 329, "longest_run": "RPBE DFPT Γ-point phonons, permittivity and Born charges with their ground state (72 atoms, 3×3×3 k-mesh, 4×4×4 k-mesh for the field's response in a reduced basis, spin-polarised): 10 h on 32 vCPUs (AMD EPYC)", "notes_on_the_results": {"notes": ["In RPBE, whose gaps are usually too narrow, the least direct gap is only 1.49 eV, and spin–orbit coupling is left out, so the index and the figures that follow from it may be far off."]}}], "GGAs with dispersion forces": [{"method": "PBE+D3", "program": "The DFT code and perhaps", "structure_from": "PBE+D3", "calculation": "the dielectric response", "magnetic_order_of_its_ground_state": "antiferromagnetic", "qualified_as": {"refractive index": "of the electrons alone, at long wavelengths", "birefringence": "of the electrons alone, at long wavelengths; in size"}, "caution": "Some of these results are doubtful; see the notes after them.", "values": {"electronic permittivity": 6.34, "refractive index": 2.52, "birefringence": 0.177}, "details": {"electronic permittivity": "a mean over directions, with 6.5 along a, 5.82 across it in the plane of a and b, and 6.7 normal to that of the calculated C2/c cell", "refractive index": "a mean over directions, with 2.55 along a, 2.41 across it in the plane of a and b, and 2.59 normal to that of the calculated C2/c cell"}, "vCPU_hours": 652, "longest_run": "PBE+D3 DFPT Γ-point phonons, permittivity and Born charges with their ground state, unfinished (72 atoms, 3×3×3 k-mesh, spin-polarised): 20 h on 32 vCPUs (Intel Xeon)", "notes_on_the_results": {"notes": ["In PBE+D3, whose gaps are usually too narrow, the least direct gap is only 1.38 eV, and spin–orbit coupling is left out, so the index and the figures that follow from it may be far off."]}}, {"method": "revPBE+D3", "program": "dft", "structure_from": "revPBE+D3", "calculation": "the dielectric response", "magnetic_order_of_its_ground_state": "antiferromagnetic", "qualified_as": {"refractive index": "of the electrons alone, at long wavelengths", "birefringence": "of the electrons alone, at long wavelengths; in size"}, "caution": "Some of these results are doubtful; see the notes after them.", "values": {"static permittivity": 26.9, "electronic permittivity": 6.24, "refractive index": 2.5, "birefringence": 0.174}, "details": {"static permittivity": "a mean over directions, with 27.2 along a, 26.9 across it in the plane of a and b, and 26.5 normal to that of the calculated C2/c cell", "electronic permittivity": "a mean over directions, with 6.41 along a, 5.73 across it in the plane of a and b, and 6.58 normal to that of the calculated C2/c cell", "refractive index": "a mean over directions, with 2.53 along a, 2.39 across it in the plane of a and b, and 2.57 normal to that of the calculated C2/c cell"}, "vCPU_hours": 546, "longest_run": "revPBE+D3 DFPT Γ-point phonons, permittivity and Born charges with their ground state (72 atoms, 3×3×3 k-mesh, 4×4×4 k-mesh for the field's response in a reduced basis, spin-polarised): 17 h on 32 vCPUs (AMD EPYC)", "notes_on_the_results": {"notes": ["In revPBE+D3, whose gaps are usually too narrow, the least direct gap is only 1.44 eV, and spin–orbit coupling is left out, so the index and the figures that follow from it may be far off."]}}], "meta-GGAs": [{"method": "r²SCAN+D3, with HSE06's ε∞", "program": "dft", "structure_from": "r²SCAN+D3", "calculation": "the dielectric response", "magnetic_order_of_its_ground_state": "antiferromagnetic", "caution": "Some of these results are doubtful; see the notes after them.", "values": {"static permittivity": 25.2}, "details": {"static permittivity": "a mean over directions, with 25.7 along a, 25.1 across it in the plane of a and b, and 24.7 normal to that of the calculated C2/c cell"}, "vCPU_hours": 1037, "longest_run": "HSE06 DFPT permittivity and Born charges with their ground state (72 atoms, 8 k-points, spin-polarised): 13 h on 32 vCPUs (Intel Xeon)", "time_is_shared_with": ["HSE06"]}, {"method": "r²SCAN+D4, with HSE06's ε∞", "program": "dft", "structure_from": "r²SCAN+D4", "calculation": "the dielectric response", "magnetic_order_of_its_ground_state": "antiferromagnetic", "values": {"static permittivity": 25.6}, "details": {"static permittivity": "a mean over directions, with 26.1 along a, 25.5 across it in the plane of a and b, and 25.2 normal to that of the calculated C2/c cell"}, "vCPU_hours": 876, "longest_run": "r²SCAN+D4 finite-difference Γ-point phonons with their ground state (72 atoms, 3×3×3 k-mesh, spin-polarised): 7.2 h on 16 vCPUs (AMD EPYC)", "time_is_shared_with": ["HSE06"]}, {"method": "r²SCAN+rVV10, with HSE06's ε∞", "program": "dft", "structure_from": "r²SCAN+rVV10", "calculation": "the dielectric response", "magnetic_order_of_its_ground_state": "antiferromagnetic", "values": {"static permittivity": 24.8}, "details": {"static permittivity": "a mean over directions, with 25.5 along a, 24.8 across it in the plane of a and b, and 24.2 normal to that of the calculated C2/c cell"}, "vCPU_hours": 1091, "longest_run": "HSE06 DFPT permittivity and Born charges with their ground state (72 atoms, 8 k-points, spin-polarised): 11 h on 32 vCPUs (Intel Xeon)", "time_is_shared_with": ["HSE06"]}, {"method": "r²SCAN, with HSE06's ε∞", "program": "dft", "structure_from": "r²SCAN", "calculation": "the dielectric response", "magnetic_order_of_its_ground_state": "antiferromagnetic", "values": {"static permittivity": 26.7}, "details": {"static permittivity": "a mean over directions, with 26.9 along a, 26.6 across it in the plane of a and b, and 26.5 normal to that of the calculated C2/c cell"}, "vCPU_hours": 804, "longest_run": "r²SCAN finite-difference Γ-point phonons with their ground state (72 atoms, 3×3×3 k-mesh, spin-polarised): 6.9 h on 16 vCPUs (AMD EPYC)", "time_is_shared_with": ["HSE06"]}], "functionals with a Hubbard U": [{"method": "PBE+U", "program": "dft", "structure_from": "PBE+U", "calculation": "the dielectric response", "magnetic_order_of_its_ground_state": "antiferromagnetic", "qualified_as": {"refractive index": "of the electrons alone, at long wavelengths", "birefringence": "of the electrons alone, at long wavelengths; in size"}, "caution": "Some of these results are doubtful; see the notes after them.", "values": {"electronic permittivity": 5.83, "refractive index": 2.41, "birefringence": 0.14}, "details": {"electronic permittivity": "a mean over directions, with 5.99 along a, 5.41 across it in the plane of a and b, and 6.08 normal to that of the calculated C2/c cell", "refractive index": "a mean over directions, with 2.45 along a, 2.33 across it in the plane of a and b, and 2.47 normal to that of the calculated C2/c cell"}, "vCPU_hours": 385, "longest_run": "PBE+U DFPT Γ-point phonons, permittivity and Born charges with their ground state (72 atoms, 18 k-points, spin-polarised): 12 h on 32 vCPUs (AMD EPYC)", "notes_on_the_results": {"notes": ["The static permittivity is too unsure to count as a result. It rests on a soft polar vibration, at about 64 cm⁻¹, which may need a finer k-mesh than this calculation has."]}}, {"method": "r²SCAN+U, with HSE06's ε∞", "program": "dft", "structure_from": "r²SCAN+U", "calculation": "the dielectric response", "magnetic_order_of_its_ground_state": "antiferromagnetic", "values": {"static permittivity": 26.3}, "details": {"static permittivity": "a mean over directions, with 26.7 along a, 26.2 across it in the plane of a and b, and 26.1 normal to that of the calculated C2/c cell"}, "vCPU_hours": 1169, "longest_run": "HSE06 DFPT permittivity and Born charges with their ground state (72 atoms, 8 k-points, spin-polarised): 13 h on 32 vCPUs (Intel Xeon)", "time_is_shared_with": ["HSE06"]}], "hybrid functionals": [{"method": "B3LYP", "program": "dft", "structure_from": "B3LYP", "calculation": "the dielectric response", "magnetic_order_of_its_ground_state": "antiferromagnetic, undecided", "qualified_as": {"refractive index": "of the electrons alone, at long wavelengths", "birefringence": "of the electrons alone, at long wavelengths; in size"}, "values": {"electronic permittivity": 4.91, "refractive index": 2.22, "birefringence": 0.113}, "details": {"electronic permittivity": "a mean over directions, with 5.03 along a, 4.6 across it in the plane of a and b, and 5.09 normal to that of the calculated C2/c cell", "refractive index": "a mean over directions, with 2.24 along a, 2.14 across it in the plane of a and b, and 2.26 normal to that of the calculated C2/c cell"}, "vCPU_hours": 776, "longest_run": "B3LYP DFPT Γ-point phonons with their ground state, unfinished (72 atoms, 8 k-points, spin-polarised): 20 h on 32 vCPUs (AMD EPYC)"}, {"method": "HSE06", "program": "dft", "structure_from": "r²SCAN+U", "calculation": "the dielectric response", "magnetic_order_of_its_ground_state": "antiferromagnetic", "qualified_as": {"electronic permittivity": "on the structure from r²SCAN+U", "refractive index": "on the structure from r²SCAN+U, of the electrons alone, at long wavelengths", "birefringence": "on the structure from r²SCAN+U, of the electrons alone, at long wavelengths; in size"}, "values": {"electronic permittivity": 5.1, "refractive index": 2.26, "birefringence": 0.0974}, "details": {"electronic permittivity": "a mean over directions, with 5.21 along a, 4.83 across it in the plane of a and b, and 5.27 normal to that of the calculated C2/c cell", "refractive index": "a mean over directions, with 2.28 along a, 2.2 across it in the plane of a and b, and 2.3 normal to that of the calculated C2/c cell"}, "vCPU_hours": 413, "longest_run": "HSE06 DFPT permittivity and Born charges with their ground state (72 atoms, 8 k-points, spin-polarised): 13 h on 32 vCPUs (Intel Xeon)", "time_is_shared_with": ["r²SCAN+U, with HSE06's ε∞"]}, {"method": "HSE06", "program": "dft", "structure_from": "HSE06", "calculation": "the dielectric response", "magnetic_order_of_its_ground_state": "antiferromagnetic, undecided", "qualified_as": {"refractive index": "of the electrons alone, at long wavelengths", "birefringence": "of the electrons alone, at long wavelengths; in size"}, "values": {"electronic permittivity": 4.93, "refractive index": 2.22, "birefringence": 0.0987}, "details": {"electronic permittivity": "a mean over directions, with 5.05 along a, 4.66 across it in the plane of a and b, and 5.09 normal to that of the calculated C2/c cell", "refractive index": "a mean over directions, with 2.25 along a, 2.16 across it in the plane of a and b, and 2.26 normal to that of the calculated C2/c cell"}, "vCPU_hours": 770, "longest_run": "HSE06 DFPT Γ-point phonons with their ground state, unfinished (72 atoms, 8 k-points, spin-polarised): 20 h on 32 vCPUs (AMD EPYC)"}, {"method": "HSE06", "program": "dft", "structure_from": "HSE06+D3", "calculation": "the dielectric response", "magnetic_order_of_its_ground_state": "antiferromagnetic, undecided", "qualified_as": {"refractive index": "of the electrons alone, at long wavelengths", "birefringence": "of the electrons alone, at long wavelengths; in size"}, "values": {"electronic permittivity": 5.13, "refractive index": 2.26, "birefringence": 0.098}, "details": {"electronic permittivity": "a mean over directions, with 5.23 along a, 4.85 across it in the plane of a and b, and 5.29 normal to that of the calculated C2/c cell", "refractive index": "a mean over directions, with 2.29 along a, 2.2 across it in the plane of a and b, and 2.3 normal to that of the calculated C2/c cell"}, "vCPU_hours": 816, "longest_run": "HSE06+D3 DFPT Γ-point phonons with their ground state, unfinished (72 atoms, 8 k-points, spin-polarised): 20 h on 32 vCPUs (Intel Xeon)"}, {"method": "HSE06", "program": "dft", "structure_from": "r²SCAN", "calculation": "the dielectric response", "magnetic_order_of_its_ground_state": "antiferromagnetic", "qualified_as": {"electronic permittivity": "on the structure from r²SCAN", "refractive index": "on the structure from r²SCAN, of the electrons alone, at long wavelengths", "birefringence": "on the structure from r²SCAN, of the electrons alone, at long wavelengths; in size"}, "values": {"electronic permittivity": 5.1, "refractive index": 2.26, "birefringence": 0.0964}, "details": {"electronic permittivity": "a mean over directions, with 5.21 along a, 4.83 across it in the plane of a and b, and 5.26 normal to that of the calculated C2/c cell", "refractive index": "a mean over directions, with 2.28 along a, 2.2 across it in the plane of a and b, and 2.29 normal to that of the calculated C2/c cell"}, "vCPU_hours": 181, "longest_run": "HSE06 DFPT permittivity and Born charges with their ground state (72 atoms, 8 k-points, spin-polarised): 5.6 h on 32 vCPUs (AMD EPYC)", "time_is_shared_with": ["r²SCAN, with HSE06's ε∞"]}, {"method": "HSE06", "program": "dft", "structure_from": "r²SCAN+rVV10", "calculation": "the dielectric response", "magnetic_order_of_its_ground_state": "antiferromagnetic", "qualified_as": {"electronic permittivity": "on the structure from r²SCAN+rVV10", "refractive index": "on the structure from r²SCAN+rVV10, of the electrons alone, at long wavelengths", "birefringence": "on the structure from r²SCAN+rVV10, of the electrons alone, at long wavelengths; in size"}, "values": {"electronic permittivity": 5.21, "refractive index": 2.28, "birefringence": 0.0967}, "details": {"electronic permittivity": "a mean over directions, with 5.31 along a, 4.93 across it in the plane of a and b, and 5.37 normal to that of the calculated C2/c cell", "refractive index": "a mean over directions, with 2.3 along a, 2.22 across it in the plane of a and b, and 2.32 normal to that of the calculated C2/c cell"}, "vCPU_hours": 369, "longest_run": "HSE06 DFPT permittivity and Born charges with their ground state (72 atoms, 8 k-points, spin-polarised): 11 h on 32 vCPUs (Intel Xeon)", "time_is_shared_with": ["r²SCAN+rVV10, with HSE06's ε∞"]}, {"method": "HSE06", "program": "dft", "structure_from": "r²SCAN+D3", "calculation": "the dielectric response", "magnetic_order_of_its_ground_state": "antiferromagnetic", "qualified_as": {"electronic permittivity": "on the structure from r²SCAN+D3", "refractive index": "on the structure from r²SCAN+D3, of the electrons alone, at long wavelengths", "birefringence": "on the structure from r²SCAN+D3, of the electrons alone, at long wavelengths; in size"}, "values": {"electronic permittivity": 5.18, "refractive index": 2.28, "birefringence": 0.0969}, "details": {"electronic permittivity": "a mean over directions, with 5.28 along a, 4.9 across it in the plane of a and b, and 5.34 normal to that of the calculated C2/c cell", "refractive index": "a mean over directions, with 2.3 along a, 2.21 across it in the plane of a and b, and 2.31 normal to that of the calculated C2/c cell"}, "vCPU_hours": 423, "longest_run": "HSE06 DFPT permittivity and Born charges with their ground state (72 atoms, 8 k-points, spin-polarised): 13 h on 32 vCPUs (Intel Xeon)", "time_is_shared_with": ["r²SCAN+D3, with HSE06's ε∞"]}, {"method": "HSE06", "program": "dft", "structure_from": "r²SCAN+D4", "calculation": "the dielectric response", "magnetic_order_of_its_ground_state": "antiferromagnetic", "qualified_as": {"electronic permittivity": "on the structure from r²SCAN+D4", "refractive index": "on the structure from r²SCAN+D4, of the electrons alone, at long wavelengths", "birefringence": "on the structure from r²SCAN+D4, of the electrons alone, at long wavelengths; in size"}, "values": {"electronic permittivity": 5.15, "refractive index": 2.27, "birefringence": 0.0962}, "details": {"electronic permittivity": "a mean over directions, with 5.26 along a, 4.88 across it in the plane of a and b, and 5.31 normal to that of the calculated C2/c cell", "refractive index": "a mean over directions, with 2.29 along a, 2.21 across it in the plane of a and b, and 2.31 normal to that of the calculated C2/c cell"}, "vCPU_hours": 173, "longest_run": "HSE06 DFPT permittivity and Born charges with their ground state (72 atoms, 8 k-points, spin-polarised): 5.4 h on 32 vCPUs (AMD EPYC)", "time_is_shared_with": ["r²SCAN+D4, with HSE06's ε∞"]}, {"method": "PBE0", "program": "dft", "structure_from": "PBE0", "calculation": "the dielectric response", "magnetic_order_of_its_ground_state": "antiferromagnetic, undecided", "qualified_as": {"refractive index": "of the electrons alone, at long wavelengths", "birefringence": "of the electrons alone, at long wavelengths; in size"}, "values": {"electronic permittivity": 4.9, "refractive index": 2.21, "birefringence": 0.0965}, "details": {"electronic permittivity": "a mean over directions, with 5.02 along a, 4.64 across it in the plane of a and b, and 5.06 normal to that of the calculated C2/c cell", "refractive index": "a mean over directions, with 2.24 along a, 2.15 across it in the plane of a and b, and 2.25 normal to that of the calculated C2/c cell"}, "vCPU_hours": 796, "longest_run": "PBE0 DFPT Γ-point phonons with their ground state, unfinished (72 atoms, 8 k-points, spin-polarised): 20 h on 32 vCPUs (AMD EPYC)"}]}, "without_a_value": [{"methods": ["the dielectric response, on HSEsol"], "why": "It gave no result. It was stopped before it finished. "}, {"methods": ["the dielectric response, on r²SCANh"], "why": "It ran, and gave no value of this that we count. Its report says: A magnet's response isn't set up here in r²SCANh."}, {"methods": ["the dielectric response, on r²SCAN0"], "why": "It ran, and gave no value of this that we count. Its report says: A magnet's response isn't set up here in r²SCAN0."}], "notes_on_the_results": {"notes_on_several_methods": [{"methods": ["PBE+D3", "revPBE+D3", "r²SCAN+D3, with HSE06's ε∞", "HSE06, on the structure from HSE06+D3", "HSE06, on the structure from r²SCAN+D3"], "note": "D3's coefficients change steeply with this crystal's size, which may have given it a false cell, energy, modulus or magnetic order."}]}}